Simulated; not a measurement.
{"formula": "C14H15ClO2", "space_group": "P2_1", "property": "refractive index and optical absorption", "method": {"name": "r²SCAN+rVV10 by independent particles, moved to HSE06's gap, without excitons, local fields, phonons or spin–orbit coupling", "program": "dft", "known_error": "In our tests on three crystals of molecules or rare-gas atoms the refractive index was 6 to 9% too high, partly because their relaxed cells are denser than the measured ones."}, "notes": ["Local fields, which are strong in a molecule or a molecular ion, would lower the index most along its bonds, and can halve the birefringence, though they hardly changed a carbonate's.", "The onsets rest on HSE06's gap, which is too narrow in such crystals, and leave out excitons, which lower a real edge and so take back much of that error, or reverse it. In our two tests, that gap lay 0.3 and 0.4 eV above the measured edge of absorption.", "Coordinates of k are in the reciprocal axes of the conventional cell.", "The remaining notes are on the crystal's structure and ground state.", "In a crystal of molecules, the gap in r²SCAN+rVV10 was typically 35 to 45% narrower than by G₀W₀ in our tests."], "values": {"refractive_index_at_long_wavelengths": 1.71, "electronic_permittivity": 2.91, "refractive_index_at_589_nm": 1.73, "refractive_index_at_589_nm_by_polarisation": {"along b": 1.63, "at 16° from a": 1.73, "at 22° from c": 1.84}, "birefringence_at_long_wavelengths": 0.192, "birefringence_at_589_nm": 0.213, "abbe_number": 34, "onset_of_direct_absorption_at_1_per_μm_eV": 5.02, "onset_above_band_gap_eV": 0.1, "onset_of_direct_absorption_at_10_per_μm_eV": 5.3, "direct_absorption_at_589_nm_per_μm": 0, "efficiency_of_an_ideal_solar_cell_0.5_μm_thick_by_direct_absorption_percent": 0.0}, "structure": {"cell": {"a": 6.434, "b": 6.304, "c": 14.415, "beta": 96.24}, "sites": [["C", "2a", 0.014, -0.0055, 0.1441], ["C", "2a", 0.0185, 0.8932, 0.3151], ["C", "2a", 0.0168, 0.1495, 0.6876], ["C", "2a", 0.0292, 0.5692, 0.4125], ["C", "2a", 0.0776, 0.5, 0.7725], ["C", "2a", 0.0892, 0.5734, 0.9384], ["C", "2a", 0.1329, 0.5386, 0.2524], ["C", "2a", 0.2457, 0.6368, 0.4501], ["C", "2a", 0.253, 0.9379, 0.3416], ["C", "2a", 0.2719, 0.5992, 0.7727], ["C", "2a", 0.2866, 0.661, 0.9369], ["C", "2a", 0.3611, 0.5795, 0.2939], ["C", "2a", 0.3669, 0.7324, 0.3776], ["C", "2a", 0.3773, 0.6806, 0.8542], ["H", "2a", 0.0259, 0.3953, 0.4151], ["H", "2a", 0.0187, 0.5625, 1.0032], ["H", "2a", 0.0614, 0.4544, 0.6271], ["H", "2a", 0.0819, 0.1259, 0.5407], ["H", "2a", 0.0994, 0.3691, 0.2514], ["H", "2a", 0.1064, 0.5933, 0.1802], ["H", "2a", 0.1674, 0.9255, 0.1418], ["H", "2a", 0.1789, 0.1154, 0.7144], ["H", "2a", 0.3262, 0.9851, 0.2792], ["H", "2a", 0.3406, 0.6122, 0.7075], ["H", "2a", 0.4205, 0.1221, 0.4301], ["H", "2a", 0.4395, 0.4315, 0.3162], ["H", "2a", 0.4514, 0.652, 0.2421], ["H", "2a", 0.4731, 0.2689, 0.5933], ["H", "2a", 0.5298, 0.754, 0.8545], ["O", "2a", 0.2717, 0.1035, 0.4081], ["O", "2a", 0.3135, 0.6174, 0.5326], ["Cl", "2a", 0.4297, 0.7348, 0.041]], "relaxed_in": "r²SCAN+rVV10", "starting_structure": "a measured one from the Crystallography Open Database"}, "ground_state": {"method": "r²SCAN+rVV10", "program": "dft", "energy_above_hull_meV_per_atom": 166, "magnetic_order": "none"}, "notes_on_the_results": {"notes": ["Every transition is moved up by 0.96 eV, which makes the least direct gap 4.91 eV, as in HSE06. That is also its band gap.", "The transition across r²SCAN+rVV10's least direct gap, at the zone-boundary point k = (0.5, 0, −0.5), is forbidden or nearly so: its Kane energy 2|p|²/m is under 0.01 eV. The first transition at that point whose mean Kane energy is 1 eV or more lies 0.65 eV higher.", "Some polarisation reaches 1 per μm at 4.97 eV, and at 5.06 eV all of them do, a spread of 0.09 eV. The first polarisation lies at 40° from c and the last along b, 90° apart.", "Up to 12 eV, the mean ε₂, smoothed by 0.1 eV, has 5 peaks, of which the lowest in energy and the most prominent are 3.9 at 5.7 eV, 2.6 at 6.3 eV, 1.4 at 8.5 eV and 2.8 at 11.7 eV."]}, "run_times": {"this_property": ["HSE06 single point with band energies (64 atoms, 8 k-points, bands at 5 k-points): 30 s on 16 vCPUs (AMD EPYC).", "r²SCAN+rVV10 single point with independent-particle optics (64 atoms, 32 k-points, 16-point k-mesh for the optics, 237 bands, k·p interpolation between the k-points): 44 s on 16 vCPUs (AMD EPYC).", "r²SCAN+rVV10 single point with independent-particle optics (64 atoms, 32 k-points, 1 k-point for the optics, 94 empty bands): 34 s on 16 vCPUs (AMD EPYC).", "Together these used 29 vCPU-minutes."]}}